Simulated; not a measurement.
{"formula": "CrMnRhGe", "space_group": "F-43m", "property": "Bader charges", "method": {"name": "r²SCAN, with Bader's analysis of the density", "program": "our DFT code", "known_error": "In our tests on over 100 crystals, our DFT code's and VASP's mean charges of an element differed by 0.01 e in the median, and by about 0.3 e at most, in perchlorates, where our DFT code's match a calculation with all the electrons."}, "notes": ["A Bader charge is not an oxidation state: in a salt it's usually smaller, and in an alloy it also counts how the atoms share the space.", "Our own script averages the atoms' charges, and gives any maximum of the density on a bond between two like atoms of a non-metal or metalloid to those atoms.", "Electrons between the atoms, as in an electride, count as an atom's unless the density has a maximum there.", "The remaining notes are on the crystal's structure and ground state.", "r²SCAN puts the magnetic metals Cr, Fe and Co too low in energy beside many of their compounds, so one that has been made can seem unstable, most of all where that element is among its competing phases.", "r²SCAN can give a metal moments that are too large, or that the real one lacks, and can choose the wrong order."], "structure": {"cell": {"a": 6.029}, "sites": [["Cr", "4a", 0, 0, 0], ["Mn", "4c", 0.25, 0.25, 0.25], ["Rh", "4b", 0.5, 0.5, 0.5], ["Ge", "4d", 0.75, 0.75, 0.75]], "relaxed_in": "r²SCAN", "starting_structure": "a calculated one from the Alexandria database"}, "values": {"mean_charges_e": {"Cr": 0.59, "Mn": 0.59, "Rh": -0.91, "Ge": -0.27}, "mean_basin_volumes_Å3": {"Cr": 11.3, "Mn": 11.0, "Rh": 17.3, "Ge": 15.1}}, "ground_state": {"method": "r²SCAN", "program": "our DFT code", "energy_above_hull_meV_per_atom": 50, "magnetic_order": "ferrimagnetic"}, "run_times": {"this_property": ["Our DFT code, r²SCAN single point with Bader charges (4 atoms, 16×16×16 k-mesh, spin-polarised): 53 s on 4 vCPUs (AMD EPYC)."]}}